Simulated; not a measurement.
{"formula": "C6H11Cl2N3O10", "space_group": "P-1", "property": "relaxed structure and formation energy", "method": {"name": "r²SCAN+rVV10", "program": "dft", "known_error": "On molecular and organic crystals with hydrogen in our tests, none with a Hubbard U, it put 14 formation energies 0.1 eV per atom below their measured enthalpies, and made volumes 5% too small, on average. Its competing phases and elements may have used any of our builds. Put on one zero, their energies agreed within 0.13 meV per atom in nine of ten, but about one magnetic run in fifty ended in another state."}, "notes": ["The hull is built from a list of measured and predicted phases of these elements, in the same method. Most of those were relaxed by a learned potential and then loosely by DFT, which in a few left the potential's cell as it was.", "The formation energy leaves out zero-point energy, which matters with so much hydrogen, and in our tests those of compounds rich in N–H bonds lay 0.06 to 0.19 eV per atom below their measured enthalpies.", "The cohesive energy is relative to free atoms, and not to free molecules.", "An organic compound can lie far above the hull and still keep, since its bonds change only over high barriers.", "The groups are judged by their atoms' distances, and leave out bonds to metals.", "A label such as C1 counts that element's sites, in the structure's order.", "The formation energy is relative to graphite, H₂ molecules, O₂ molecules, N₂ molecules and Cl₂ molecules.", "Our list of phases has no other structure of this formula, so none was compared.", "In a crystal of molecules, the gap in r²SCAN+rVV10 was typically 35 to 45% narrower than by G₀W₀ in our tests."], "structure": {"cell": {"a": 7.251, "b": 8.244, "c": 10.907, "alpha": 81.34, "beta": 89.41, "gamma": 74.74}, "sites": [["C", "2i", 0.0458, 0.2158, 0.4859], ["C", "2i", 0.0911, 0.6761, 0.4533], ["C", "2i", 0.1297, 0.2983, 0.7105], ["C", "2i", 0.142, 0.3603, 0.8314], ["C", "2i", 0.2264, 0.1466, 0.5411], ["C", "2i", 0.27, 0.1886, 0.6545], ["H", "2i", 0.0096, 0.1871, 0.3972], ["H", "2i", 0.1494, 0.5661, 0.2959], ["H", "2i", 0.2372, 0.62, 0.487], ["H", "2i", 0.2078, 0.7618, 0.0164], ["H", "2i", 0.2173, 0.7281, 0.88], ["H", "2i", 0.2366, 0.3056, 0.0783], ["H", "2i", 0.2836, 0.4839, -0.0017], ["H", "2i", 0.3338, 0.0606, 0.495], ["H", "2i", 0.4121, 0.1366, 0.696], ["H", "2i", 0.4153, 0.1914, 0.8822], ["H", "2i", 0.4654, 0.3096, 0.0409], ["O", "2i", 0.0085, 0.468, 0.8641], ["O", "2i", 0.0847, 0.8905, 0.1284], ["O", "2i", 0.0891, 0.1661, 0.1628], ["O", "2i", 0.252, 0.9244, 0.3042], ["O", "2i", 0.2859, 0.6934, 0.9596], ["O", "2i", 0.2847, 0.6436, 0.7086], ["O", "2i", 0.3696, 0.9799, 0.1024], ["O", "2i", 0.3952, 0.4988, 0.2268], ["O", "2i", 0.4667, 0.3637, 0.4348], ["O", "2i", 0.5094, 0.802, 0.7273], ["N", "2i", 0.0449, 0.6384, 0.345], ["N", "2i", 0.3055, 0.2914, 0.8988], ["N", "2i", 0.3218, 0.3501, 0.0121], ["Cl", "2i", 0.1989, 0.9895, 0.1759], ["Cl", "2i", 0.4828, 0.6471, 0.6926]], "relaxed_in": "r²SCAN+rVV10", "before_relaxation": {"source": "a measured one from the Crystallography Open Database", "space_group": "P-1", "cell": {"a": 7.311, "b": 8.374, "c": 11.093, "alpha": 82.29, "beta": 90, "gamma": 74.59}, "sites": [["C", "2i", 0.0432, 0.22, 0.4901], ["C", "2i", 0.0914, 0.6752, 0.4491], ["C", "2i", 0.129, 0.2971, 0.7125], ["C", "2i", 0.1422, 0.3567, 0.8336], ["C", "2i", 0.2224, 0.1515, 0.5438], ["C", "2i", 0.2664, 0.1905, 0.6556], ["H", "2i", 0.0141, 0.1956, 0.4142], ["H", "2i", 0.131, 0.5738, 0.3047], ["H", "2i", 0.2136, 0.6295, 0.4829], ["H", "2i", 0.2194, 0.7567, 0.0069], ["H", "2i", 0.2291, 0.7195, 0.893], ["H", "2i", 0.247, 0.3079, 0.0655], ["H", "2i", 0.2848, 0.458, 0.0011], ["H", "2i", 0.3141, 0.0787, 0.5045], ["H", "2i", 0.3872, 0.1451, 0.6916], ["H", "2i", 0.3948, 0.2118, 0.8748], ["H", "2i", 0.441, 0.3112, 0.0399], ["O", "2i", 0.0109, 0.4627, 0.8663], ["O", "2i", 0.0858, 0.8958, 0.1315], ["O", "2i", 0.0931, 0.1656, 0.1648], ["O", "2i", 0.2511, 0.9314, 0.3036], ["O", "2i", 0.2858, 0.6895, 0.9625], ["O", "2i", 0.2885, 0.6304, 0.7074], ["O", "2i", 0.3689, 0.9793, 0.1075], ["O", "2i", 0.3921, 0.4896, 0.2293], ["O", "2i", 0.4695, 0.3626, 0.4316], ["O", "2i", 0.4912, 0.8003, 0.7283], ["N", "2i", 0.0456, 0.6398, 0.3415], ["N", "2i", 0.3048, 0.288, 0.8996], ["N", "2i", 0.3209, 0.3467, 0.012], ["Cl", "2i", 0.1993, 0.9925, 0.1782], ["Cl", "2i", 0.4786, 0.6461, 0.6924]]}}, "values": {"formation_energy_eV_per_atom": -0.302, "energy_above_hull_meV_per_atom": 677, "cohesive_energy_eV_per_atom": 3.97, "band_gap_eV": 3.52, "gap_is_direct": false, "least_direct_gap_eV": 3.53, "density_g_per_cm3": 1.9, "volume_Å3_per_atom": 9.71, "magnetic_order": "none", "covalent_groups_of_non_metals_per_formula_unit": {"C6H9N3O": 1, "H2O": 1, "ClO4": 2}, "dimensions_of_bonding": 0, "is_polar": false, "nearest_neighbours_Å": {"H–O": 0.97, "H–N": 1.02, "C–H": 1.08, "C–O": 1.22, "C–N": 1.33, "O–Cl": 1.44}, "neighbours": {"C1, C5 and C6": "1 H at 1.08 Å and 2 C at 1.38 to 1.39 Å (C–C–C 119 to 120°)", "C2": "1 H at 1.08 Å, 1 N at 1.33 Å and 1 C at 1.38 Å (N–C–C 119°)", "C3": "1 N at 1.35 Å and 2 C at 1.38 and 1.49 Å", "C4": "1 O at 1.22 Å, 1 N at 1.34 Å and 1 C at 1.49 Å", "H1, H3, H8 and H9": "1 C at 1.08 Å", "H2, H6, H10 and H11": "1 N at 1.02 to 1.04 Å, facing 1 O at 1.80 to 1.91 Å (N–H···O 156 to 163°)", "H4": "1 O at 0.98 Å, facing 1 O at 1.81 Å (O–H···O 174°)", "H5": "1 O at 0.97 Å, facing 1 O at 2.10 Å (O–H···O 131°)", "H7": "1 N at 1.05 Å, facing 1 O at 1.72 Å (N–H···O 164°)", "O1": "1 C at 1.22 Å", "O2, O3, O4, O6, O7, O8, O9 and O10": "1 Cl at 1.44 to 1.46 Å", "O5": "2 H at 0.97 and 0.98 Å (106° apart)", "N1": "1 H at 1.03 Å and 2 C at 1.33 and 1.35 Å (C–N–C 123°)", "N2": "1 H at 1.02 Å, 1 C at 1.34 Å and 1 N at 1.41 Å (C–N–N 117°)", "N3": "3 H (1 at 1.03, 1 at 1.04 and 1 at 1.05 Å) and 1 N at 1.41 Å", "Cl1 and Cl2": "4 O at 1.44 to 1.46 Å"}, "lowest_mixture_of_other_formulas": [{"formula": "CO2", "space_group": "Pa-3", "share_of_atoms": 0.375, "formation_energy_eV_per_atom": -1.384, "structure_is_from": "the Materials Project"}, {"formula": "NH4Cl", "space_group": "P-43m", "share_of_atoms": 0.375, "formation_energy_eV_per_atom": -0.706, "structure_is_from": "the Materials Project"}, {"formula": "NH4HCO3", "space_group": "Pccn", "share_of_atoms": 0.156, "formation_energy_eV_per_atom": -0.965, "structure_is_from": "the Materials Project"}, {"formula": "C3H3O3N3", "space_group": "C2/c", "share_of_atoms": 0.062, "formation_energy_eV_per_atom": -0.711, "structure_is_from": "the Materials Project"}, {"formula": "C", "share_of_atoms": 0.031}], "energy_above_that_mixture_meV_per_atom": 677}, "measured": ["Measured at 115 K: a = 7.311 Å, b = 8.374 Å, c = 11.093 Å, α = 82.29°, β = 90.00° and γ = 74.59° (Kuang et al., New Journal of Chemistry, 2024; COD 7063112). The relaxed volume is 4.1% smaller. In the measured cell, the relaxed fractional coordinates put every atom but H within 0.14 Å of its measured place, and every H within 0.22 Å. A measured place of H is often rough, above all where it was found with X-rays, which hardly see H and put it too near the atom that it is bonded to.", "Measured: volume 10.13 Å³/atom (115 K, diffraction)."], "notes_on_the_results": {"notes": ["DFT reaches this structure both by itself and after a learned potential has taken the relaxation's first steps. No distortion of lower symmetry was looked for, except any that an order of spins or orbitals brings, so the crystal may be unstable against one.", "The strongest bonds, judged by their lengths, form separate C₆H₉ON₃, ClO₄ and H₂O groups, and the shortest contact between those is H–O at 1.72 Å. Between atoms other than H it is O–N at 2.75 Å.", "No moments survive from a start with parallel spins.", "The band gap is indirect, from the zone-boundary point k = (0.5, 0.5, 0.5) to the zone-boundary point k = (0, 0, 0.5). The least direct gap lies at the zone-boundary point k = (0, 0, 0.5). Here k is in the reciprocal axes of the conventional cell."]}, "run_times": {"relaxation_and_ground_state": ["The learned potential PET-MAD, first guess at the structure, which DFT may not use (64 atoms): 56 s on 4 vCPUs (AMD EPYC).", "r²SCAN+rVV10 single point, 2 runs (64 atoms, 18 k-points, spin-polarised): 23 to 42 s each on 16 vCPUs (Intel Xeon).", "r²SCAN+rVV10 relaxation, 3 runs (64 atoms): from 37 s (18 k-points, 14 steps) to 40 s (64 k-points, 2 steps) on 16 vCPUs, summing to 1.9 min.", "r²SCAN+rVV10 single point with band energies, 2 runs (64 atoms, 18 k-points): 33 s (bands at 94 k-points) and 39 s (bands at 75 k-points) on 16 vCPUs.", "Together these used 71 vCPU-minutes."]}}